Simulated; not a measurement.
{"formula": "GaAs3O9", "space_group": "Cc", "property": "spin–orbit splittings at the band edges", "method": {"name": "r²SCAN with spin–orbit coupling", "program": "dft", "known_error": "In our tests on 11 semiconductors with no atom heavier than tellurium, r²SCAN's split-off energies were typically 5% under the measured ones (in Carrier and Wei, arXiv:cond-mat/0403409), while its gaps are usually too narrow, and its spin splittings have had only one test against measurement (Sakano et al., arXiv:1205.3005)."}, "notes": ["The bands, and so the gap, were made self-consistent with spin–orbit coupling, with no atom moved.", "The remaining notes are on the crystal's structure and ground state.", "The gap in r²SCAN is typically 20 to 30% too narrow, by our tests."], "values": {"r²SCAN_gap_without_the_coupling_eV": 3.38, "r²SCAN_gap_with_the_coupling_eV": 3.38, "valence_top_at": "Γ", "conduction_bottom_at": "Γ", "valence_spin_splitting_meV": 0, "valence_spin_splitting_coefficient_α_eV_Å": "under 0.05", "conduction_spin_splitting_meV": 0, "conduction_spin_splitting_coefficient_α_eV_Å": "under 0.05"}, "structure": {"cell": {"a": 13.481, "b": 6.665, "c": 9.672, "beta": 126.99}, "sites": [["Ga", "4a", 0, 0.2343, 0], ["As", "4a", 0.1295, 0.104, 0.8167], ["As", "4a", 0.2393, 0.4605, 0.7281], ["As", "4a", 0.3694, 0.0806, 0.6803], ["O", "4a", 0.0122, 0.1046, 0.8276], ["O", "4a", 0.1217, 0.0455, 0.1757], ["O", "4a", 0.1427, 0.3471, 0.7668], ["O", "4a", 0.1495, 0.3823, 0.0697], ["O", "4a", 0.2655, 0.2755, 0.6255], ["O", "4a", 0.2779, 0.0851, 0.0107], ["O", "4a", 0.3628, 0.4584, 0.4154], ["O", "4a", 0.404, 0.0309, 0.3562], ["O", "4a", 0.4819, 0.166, 0.6757]], "relaxed_in": "r²SCAN", "starting_structure": "a calculated one from the Alexandria database"}, "ground_state": {"method": "r²SCAN", "program": "dft", "energy_above_hull_meV_per_atom": 34, "magnetic_order": "none"}, "notes_on_the_results": {"notes": ["Without the coupling, neither edge is a threefold level that lies clear of the other bands, so no split-off energy is given.", "Spins at the valence edge: the band's two branches lie within 1 meV of each other. Near Γ they have no splitting that is linear in k, or one with a coefficient under 0.05 eV Å.", "Spins at the conduction edge: the band's two branches lie within 1 meV of each other. Near Γ they have no splitting that is linear in k, or one with a coefficient under 0.05 eV Å."]}, "run_times": {"this_property": ["r²SCAN+SOC single point with band energies (26 atoms, 36 k-points, with a search for the band edges over many further k-points): 91 s on 16 vCPUs (AMD EPYC)."]}}